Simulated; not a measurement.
{"formula": "RbCeAgS3", "space_group": "Cmcm", "property": "relaxed structure and formation energy", "method": {"name": "r²SCAN+rVV10", "program": "dft", "known_error": "On compounds with a large volume per atom in our tests, it missed measured formation enthalpies by 0.06 eV per atom and volumes by 1.7% on average. Its competing phases and elements may have used any of our builds. Put on one zero, their energies agreed within 0.13 meV per atom in nine of ten, but about one magnetic run in fifty ended in another state."}, "notes": ["A learned potential took the relaxation's first steps, and DFT finished it. No distortion of lower symmetry was looked for, except any that an order of spins or orbitals brings, so the crystal may be unstable against one.", "The hull is built from a list of measured and predicted phases of these elements, in the same method. Most of those were relaxed by a learned potential and then loosely by DFT, which in a few left the potential's cell as it was.", "In our tests the cohesive energies of 22 transition metals missed by 0.4 eV per atom on average, and a compound carries its elements' errors in proportion.", "A label such as S1 counts that element's sites, in the structure's order.", "The formation energy is relative to bcc Rb, fcc Ag, fcc Ce and orthorhombic S₈.", "Our list of phases has no other structure of this formula, so none was compared.", "r²SCAN leaves the 4f electron of trivalent Ce at the Fermi level, which can make an insulator a metal. A partly filled 4f shell has several states in r²SCAN, and a calculation can end in one that is up to 0.1 eV per atom above the lowest.", "r²SCAN+rVV10 puts Cu's and Ag's filled d levels too high, so such a compound's gap is typically 0.6 to 1.1 eV too narrow, and can close."], "caution": "Some of these results are doubtful; see the notes after them.", "structure": {"cell": {"a": 4.137, "b": 14.254, "c": 10.54}, "sites": [["Rb", "4c", 0, 0.2585, 0.25], ["Ag", "4c", 0, 0.5432, 0.25], ["Ce", "4a", 0, 0, 0], ["S", "4c", 0, 0.9394, 0.25], ["S", "8f", 0, 0.376, 0.5421]], "relaxed_in": "r²SCAN+rVV10", "before_relaxation": {"source": "a calculated one, made by putting other elements into a structure from the Materials Project or the Crystallography Open Database and relaxing it with the learned potential PET-OMat", "space_group": "Cmcm", "cell": {"a": 4.178, "b": 14.813, "c": 10.593}, "sites": [["Rb", "4c", 0, 0.2612, 0.25], ["Ag", "4c", 0, 0.542, 0.25], ["Ce", "4a", 0, 0, 0], ["S", "4c", 0, 0.9415, 0.25], ["S", "8f", 0, 0.3807, 0.5419]]}}, "values": {"formation_energy_eV_per_atom": -1.524, "energy_above_hull_meV_per_atom": 0, "cohesive_energy_eV_per_atom": 4.45, "band_gap_eV": 1.06, "gap_is_direct": true, "least_direct_gap_eV": 1.06, "density_g_per_cm3": 4.59, "volume_Å3_per_atom": 25.9, "magnetic_order": "none", "dimensions_of_bonding": 3, "is_polar": false, "nearest_neighbours_Å": {"Ag–S": 2.48, "Ce–S": 2.76, "Rb–S": 3.31}, "neighbours": {"Rb": "8 S (2 at 3.31, 2 at 3.50 and 4 at 3.57 Å)", "Ag": "4 S (2 at 2.48 and 2 at 2.54 Å) and 4 Ce at 3.41 Å [AgS₄ tetrahedron, angles 106 to 125°]", "Ce": "6 S (4 at 2.76 and 2 at 2.77 Å) and 4 Ag at 3.41 Å [CeS₆ octahedron, angles 83 to 97°]", "S1": "2 Ag at 2.54 Å, 2 Ce at 2.77 Å and 2 Rb at 3.31 Å", "S2": "1 Ag at 2.48 Å, 2 Ce at 2.76 Å and 3 Rb (1 at 3.50 and 2 at 3.57 Å)"}, "shortest_distances_of_other_pairs_Å": {"Rb–Ag": 3.7}, "lowest_mixture_of_other_formulas": [{"formula": "Rb2CeAg2S4", "space_group": "C2/m", "share_of_atoms": 0.67, "formation_energy_eV_per_atom": -1.306, "structure_is_from": "Alexandria"}, {"formula": "Ce3S5", "space_group": "Pnma", "share_of_atoms": 0.17, "formation_energy_eV_per_atom": -2.321, "structure_is_by_analogy": true}, {"formula": "RbCe2S6", "space_group": "Immm", "share_of_atoms": 0.128, "formation_energy_eV_per_atom": -1.725, "structure_is_by_analogy": true}, {"formula": "RbAg5S3", "space_group": "P-62c", "share_of_atoms": 0.032, "formation_energy_eV_per_atom": -0.38, "structure_is_from": "the Materials Project"}], "energy_above_that_mixture_meV_per_atom": -21}, "notes_on_the_results": {"notes": ["Through its 4 S, Ag shares edges with 4 Ce, and corners with 2 Ag (Ag–S–Ag 109°). Through its 6 S, Ce shares edges with 4 Ag and 2 Ce, and corners with 2 Ce (Ce–S–Ce 144°). That count leaves out Rb.", "The relaxed crystal is itself among the listed phases, one built by analogy with a form of RbAgUS₃.", "No moments survive from a start with parallel spins.", "The band gap is direct, at a point near k = (0, 1, 0.12). Here k is in the reciprocal axes of the conventional cell.", "Its Ce comes out tetravalent, with no moment, which is doubtful in a compound without N, O, F or Cl: in our tests Ce was trivalent in all 30 such compounds that had a gap and a measured structure, though most of their formulas ask for that. So the real crystal, if it exists, may have moments on Ce, and then a narrower gap or none, whatever the method's usual error."]}, "run_times": {"relaxation_and_ground_state": ["The learned potential PET-MAD, first guess at the structure, which DFT may not use (12 atoms): 11 s on 4 vCPUs (AMD EPYC).", "r²SCAN+rVV10 single point, 2 runs (12 atoms): 13 s (144 k-points) and 14 s (48 k-points, spin-polarised) on 4 vCPUs (AMD EPYC).", "r²SCAN+rVV10 relaxation (12 atoms, 81 k-points, 6 steps): 15 s on 16 vCPUs (Intel Xeon).", "r²SCAN+rVV10 single point with band energies (12 atoms, 48 k-points, bands at 53 k-points): 8 s on 16 vCPUs (AMD EPYC).", "r²SCAN+rVV10 single point with band energies, 3 runs (12 atoms, 48 k-points): from 6 s (bands at 7 k-points) to 15 s (bands at 16 k-points) on 4 vCPUs (AMD EPYC), summing to 30 s.", "Together these used 11 vCPU-minutes."]}}